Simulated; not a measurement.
{"subject": "a clean grain boundary", "material": "Ta (bcc)", "boundary": "Σ3 (55-4)/(-1-18)[1-10] asymmetric tilt boundary", "method": "Plane-wave PAW DFT in our DFT code, at 0 K, without vibrations or spin–orbit coupling. The cell is a periodic bicrystal of 65 atoms, with two equivalent boundaries about 13 Å apart. r²SCAN relaxed its atoms (to 0.01 eV/Å, from a shaken start in place of the program's test for saddles) and its third vector, with the other two held at r²SCAN's bulk lattice. The boundary's energy is the bicrystal's excess over the perfect crystal, on the same k-points in the plane. The work of separation is the energy to part one boundary into two faces in the same repeat, so it has no plastic work and no larger reconstruction. The faces are as the cut leaves them, and may keep part of the boundary. r²SCAN relaxed the faces on a coarser mesh, and their energy is on the bicrystal's. The values in PBEsol and RPBE are single points on r²SCAN's structures, scaled evenly to each method's own bulk volume. The bicrystal's mesh has 80 k-points, a Gaussian smearing of 0.15 eV is extrapolated to none, and the smooth cutoff's middle is 450 eV in r²SCAN, 450 eV in PBEsol and 450 eV in RPBE. The search for lower electronic states was on for these energies.", "search": "Potentials only proposed the structures. 1,481 trials, many with annealing, varied the grains' slide and the boundary's number of atoms, in repeats of up to 2 coincidence cells. Most ran on the learned potential NEP89, and the learned potential PET-MAD ranked the best. The first two searches, which were independent, ended on the same energy. r²SCAN relaxed 2 candidates, and this is the lowest that ended soundly, or the simplest within 0.003 J/m² plus 0.7% of it. The cut is the weakest that the potential found among 50 flat and wavy ones.", "lab_check": "This sort missed its lab check, of clean boundaries in metals. The median of three of our higher-energy boundaries stood for a polycrystal. The energies were measured hot, and ours are at 0 K. Works of separation are unchecked.", "our_tests": "These are of samples from all our crystals. Of 62 boundaries searched again, about three times as long and from other seeds, 4 fell by 3 to 5% in energy and no other by over 1%. In 30, grains 1.7 times as thick changed the energy by 1.3% on average (at most 6.5%), and the excess volume by 0.03 Å (10% of its mean). Relaxing 13 again, with no symmetry and the program's own tolerances and test for saddles, left 12 within 0.5%, while one grain of the other transformed. On six, VASP's r²SCAN was within 3% of our DFT code's in the work of separation, and in the energy within 4%, or 0.003 J/m² for a twin of 0.02.", "geometry": {"disorientation_deg": 60.0, "lower_grain's_directions": {"x": "[1-10]", "y": "[-2-2-5]"}, "r²SCAN_lattice_constants_A": [3.305, 3.305, 3.305], "in_series": ["the misorientation of the (111) twin, on other planes through [1-10], at 64.8° (the plane's inclination to (111))"]}, "boundary_energy_J_m2": {"r²SCAN": 0.7, "PBEsol": 0.736, "RPBE": 0.664}, "work_of_separation_J_m2": {"r²SCAN": 5.1, "PBEsol": 5.19, "RPBE": 4.39}, "agreement": "The methods agree on the sign of the boundary's energy, and span 10% of r²SCAN's value. The methods agree on the sign of the work of separation, and span 16% of r²SCAN's value.", "r²SCAN_plain_faces": {"about": "r²SCAN relaxed the perfect crystal's slab, 14 Å thick or more and in its smallest repeat, at the flat cut on this plane that the potential found weakest. Where the grains' planes differ, it's the mean of their two slabs. The work to those faces is the work of that cleaving less the boundary's energy.", "work_of_cleaving_the_perfect_crystal_J_m2": 5.79, "work_of_separation_to_those_faces_J_m2": 5.09}, "r²SCAN_form": {"about": "A bond joins atoms within 3.99 Å. An atom is disturbed if its nearest shells, of twelve or more atoms, lie, as a root mean square, over a tenth of the shortest bond from their places in either grain. A hole's radius is the distance from its middle to the nearest nucleus. Counts are for one boundary.", "excess_volume_A3_per_A2": 0.07, "repeat_in_coincidence_cells": 1, "repeat's_area_A2": 44.4, "the_boundary's_plane_is": "no mirror or glide plane", "disturbed_atoms_per_nm2": 20.3, "net_bonds_missing_per_nm2": 0.0, "bonds_cut_in_separation_per_nm2": 60.9, "shortest_distances_A": {"bicrystal": {"Ta–Ta": 2.58}, "bulk": {"Ta–Ta": 2.86}}, "roomiest_hole's_radius_A": {"bicrystal": 1.99, "bulk": 1.85}}, "r²SCAN_sites": {"about": "The 12 most disturbed of the boundary's unlike sites, and then the bulk's.", "columns": ["element", "height_over_the_boundary_A", "in_each_repeat", "bonds", "shortest_bond_A", "mean_bond_A", "voronoi_volume_A3", "bader_charge_e"], "rows": [["Ta", -0.62, 1, 12, 2.58, 2.95, 17.1, -0.32], ["Ta", 0.59, 1, 14, 2.58, 3.09, 17.5, -0.19], ["Ta", 0.06, 1, 14, 2.83, 3.06, 18.5, 0.12], ["Ta", 0.74, 1, 16, 2.78, 3.23, 19.6, 0.0], ["Ta", 1.25, 1, 14, 2.81, 3.07, 18.9, 0.17], ["Ta", 1.85, 1, 13, 2.63, 3.0, 17.4, -0.12], ["Ta", -0.66, 1, 15, 2.8, 3.17, 19.3, 0.02], ["Ta", -1.23, 1, 14, 2.85, 3.05, 18.3, 0.1], ["Ta", -1.63, 1, 14, 2.62, 3.1, 17.8, -0.17], ["Ta", 2.46, 1, 14, 2.81, 3.06, 18.4, 0.1], ["Ta", -2.42, 1, 14, 2.86, 3.05, 18.5, 0.14], ["Ta", 2.93, 1, 14, 2.72, 3.07, 17.9, -0.07], ["Ta", "bulk", null, 14, 2.86, 3.05, 18.0, 0.0]]}, "r²SCAN_other_forms": [{"repeat_in_coincidence_cells": 2, "boundary_energy_J_m2": 0.793, "excess_volume_A3_per_A2": 0.1}], "r²SCAN_structure": {"about": "The relaxed bicrystal, in Cartesian Å. One boundary lies at z = 13.29, and the other at about 2.", "cell": [[4.674, 0.0, 0.0], [-2.337, 9.492, 0.0], [-2.337, 4.146, 26.587]], "atoms": ["Ta 1.17 3.99 0.25", "Ta -1.17 6.03 0.76", "Ta 1.17 8.94 0.91", "Ta 1.17 1.43 1.44", "Ta 1.17 6.67 2.13", "Ta 3.51 3.02 2.16", "Ta -1.17 8.37 2.74", "Ta 1.17 4.25 3.13", "Ta 1.17 9.84 3.56", "Ta -1.17 5.77 3.93", "Ta 1.17 1.73 4.31", "Ta 1.17 7.21 4.83", "Ta 3.51 3.16 5.13", "Ta -1.17 8.63 5.57", "Ta 1.17 4.60 5.97", "Ta 1.17 10.07 6.39", "Ta -1.17 6.03 6.79", "Ta 1.17 2.03 7.16", "Ta 1.17 7.47 7.63", "Ta -1.17 3.46 8.01", "Ta -1.17 8.91 8.41", "Ta 1.17 4.90 8.82", "Ta 1.17 10.35 9.22", "Ta -1.17 6.33 9.66", "Ta 1.17 2.28 9.96", "Ta 1.17 7.77 10.49", "Ta -1.17 3.72 10.87", "Ta -1.17 9.15 11.23", "Ta 1.17 5.25 11.67", "Ta 1.17 10.61 12.06", "Ta -1.17 6.47 12.63", "Ta 1.17 2.82 12.67", "Ta 1.17 8.06 13.35", "Ta -1.17 10.04 13.89", "Ta -1.17 3.46 14.03", "Ta 1.17 5.50 14.55", "Ta -1.17 7.73 15.14", "Ta 1.17 10.17 15.41", "Ta 1.17 2.96 15.75", "Ta -1.17 5.23 16.22", "Ta 1.17 7.55 16.66", "Ta -1.17 9.89 17.03", "Ta -3.51 12.16 17.39", "Ta 1.17 4.96 17.81", "Ta -1.17 7.26 18.27", "Ta 1.17 9.57 18.66", "Ta -1.17 11.88 19.03", "Ta -1.17 4.65 19.47", "Ta 1.17 6.95 19.89", "Ta -1.17 9.30 20.28", "Ta -3.51 11.57 20.69", "Ta 1.17 4.34 21.11", "Ta -1.17 6.69 21.49", "Ta 1.17 8.99 21.91", "Ta -1.17 11.25 22.35", "Ta -1.17 4.07 22.72", "Ta 1.17 6.38 23.11", "Ta -1.17 8.68 23.57", "Ta -3.51 10.97 23.99", "Ta -1.17 13.25 24.36", "Ta -1.17 6.08 24.73", "Ta 1.17 8.41 25.16", "Ta -1.17 10.68 25.63", "Ta -3.51 12.97 25.98", "Ta 1.17 5.91 26.24"]}, "notes_on_the_results": {"doubts": ["In r²SCAN the cleaved cell is spin-polarised."]}, "run_times": ["search for the boundary's low forms, on the learned potential NEP89 (in LAMMPS) and the learned potential PET-MAD, 2 runs: 279 to 329 s each on 16 vCPUs (Intel Xeon).", "r²SCAN relaxation of the bulk, in our DFT code (1 atoms): 16 s on 16 vCPUs (AMD EPYC).", "r²SCAN relaxation of one form of the boundary, with single points of it and of the perfect crystal, in our DFT code, 2 runs (65 to 128 atoms): 974 to 1,233 s each on 16 vCPUs (Intel Xeon).", "r²SCAN single points of the bicrystal and the perfect crystal, in our DFT code (65 atoms): 2,626 s on 16 vCPUs (AMD EPYC).", "search for the weakest cut, on the learned potential PET-MAD (65 atoms): 48 s on 16 vCPUs (AMD EPYC).", "r²SCAN relaxation and single point of the cleaved cell, in our DFT code, 3 runs (35 to 65 atoms): 1,891 to 5,919 s each on 16 vCPUs (Intel Xeon).", "PBEsol relaxation of the bulk, in our DFT code (1 atoms): 15 s on 16 vCPUs (AMD EPYC).", "PBEsol single points of the bicrystal and the perfect crystal, in our DFT code (65 atoms): 3,533 s on 16 vCPUs (Intel Xeon).", "PBEsol single point of the cleaved cell, in our DFT code (65 atoms): 2,175 s on 16 vCPUs (Intel Xeon).", "RPBE relaxation of the bulk, in our DFT code (1 atoms): 19 s on 16 vCPUs (AMD EPYC).", "RPBE single points of the bicrystal and the perfect crystal, in our DFT code (65 atoms): 5,305 s on 16 vCPUs (Intel Xeon).", "RPBE single point of the cleaved cell, in our DFT code (65 atoms): 1,520 s on 16 vCPUs (Intel Xeon).", "r²SCAN single points of the bicrystal and the perfect crystal, in our DFT code (128 atoms): 2,488 s on 32 vCPUs (AMD EPYC).", "search for the perfect crystal's weakest flat cut, on the learned potential PET-MAD (35 atoms): 36 s on 8 vCPUs (AMD EPYC)."]}